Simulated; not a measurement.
{"formula": "MgGeN2", "space_group": "I-42d", "property": "point defect", "of": {"defect": "Ge on Mg's site"}, "method": {"name": "HSE06 supercell at one k-point, with the atoms held where r²SCAN left them after a search in PBEsol, and corrected for its size", "program": "VASP 6.6.1, with our DFT code for the band gap and the permittivities, and pydefect 0.10.1 for the correction"}, "notes": ["Charges from +2 to −2 were calculated, in a supercell of 80 atoms whose images lie 9.8 Å apart. There, at one mean-value k-point, away from Γ, VASP relaxed 17 defect structures with PBEsol, and then, with r²SCAN, the best at each charge that the defect held. A relaxation stops, often at its first step in the second functional, once it is predicted to gain under 4 meV more in the first or 8 meV in the second, and that gain is counted. One that runs out of steps may have up to 50 meV left. The size correction (after Kumagai and Oba) uses a static permittivity of 8.3 to 9.7 by axis.", "Only the nearest neighbours are listed, so longer bonds may be left out.", "The remaining notes are on the crystal's structure and ground state.", "The gap in r²SCAN is typically 20 to 30% too narrow, by our tests."], "caution": "Some of these results are doubtful; see the notes after them.", "structure": {"cell": {"a": 4.681, "c": 8.559}, "sites": [["Mg", "4a", 0, 0, 0], ["Ge", "4b", 0, 0, 0.5], ["N", "8d", 0.2889, 0.25, 0.125]], "relaxed_in": "r²SCAN", "starting_structure": "a calculated one from the Alexandria database"}, "values": {"host_band_gap_eV": 3.96, "stable_charges": null, "transition_levels": [{"charges": "+2/0", "above_valence_band_eV": null, "below_conduction_band_eV": null}]}, "ground_state": {"method": "r²SCAN", "program": "our DFT code", "energy_above_hull_meV_per_atom": 27, "magnetic_order": "none"}, "notes_on_the_results": {"notes": ["VASP then ran HSE06 on five of the defect's structures and on the perfect cell, with the atoms held. Those are the states that were stable in r²SCAN or might become so, and the hybrid hasn't tested any other charge. The valence-band top is the perfect cell's highest level, moved by r²SCAN's step from its k-point to the true top, and the gap of 4.0 eV is HSE06's by our DFT code.", "As the Fermi level rises through the gap, the defect's charge seems to go from +2 to 0. (+2/0) isn't settled: at a charge of +1, the study in r²SCAN, with self-interaction taken out, traps its electron, and the hybrid binds it less than that study does, and by under 0.6 eV if at all, on a structure from that study. Whatever that state's energy, the charges +2 and 0 cross 3.32 eV above the valence-band top and 0.64 eV below the conduction-band bottom. The charge of 0 may not be stable at all, since the state at a charge of +1 may lie lower. No negative state was found to be stable in the gap (though the crossing (0/−1) lies only 0.37 eV inside the conduction band).", "Counting from the valence-band top, the study from r²SCAN's energies, in the same gap, has (+2/+1) at 2.98 eV; (+1/0) unsettled at 3.60 eV. That study's energy at a charge of +1 isn't plain r²SCAN's, whose self-interaction tends to spread a carrier. The trapped electron's energy is taken from its orbital, as calculated in the same structure without that carrier. Not all of that study's levels are settled.", "At a charge of +2, it has 4 N at 1.93 Å, where Mg had 4 N at 2.08 Å. At a charge of 0, it has 4 N at 2.16 to 2.28 Å, where Mg had 4 N at 2.08 Å.", "With self-interaction taken out, the study in r²SCAN traps an electron 0.97 eV from the conduction-band bottom, at a charge of +1. Methods can differ by half an eV or more on such a carrier, even on one structure.", "These further numbers aren't settled. A state at a charge of +1 isn't counted, since a carrier is bound less than in r²SCAN with its self-interaction taken out. If it is counted, then by HSE06's own states, at +2, +1, 0 and −1, the metastable (+2/+1) lies 0.57 eV below the conduction-band bottom.", "HSE06 often makes so wide a gap too narrow, by a few tenths of an eV or, in the widest, by over 2 eV, so levels may lie further from one edge or both than is given, and one just inside the true gap may be missed.", "The remaining notes are on the crystal's structure and ground state.", "The crystal lies 27 meV per atom above another structure of this formula, one from the Materials Project in space group Pna2_1."], "on_the_method": {"known_error": "This sort of defect wasn't checked systematically, but donors' levels deeper than 0.1 eV were 0.3 eV from measured ones on average, and anion vacancies' 0.5 eV."}}, "run_times": {"this_property": ["Our DFT code, r²SCAN single point (8 atoms, 5×5×5 k-mesh): 5 s on 4 vCPUs (AMD EPYC).", "Our DFT code, HSE06 single point with band energies (8 atoms, 75 k-points, bands at 2 k-points): 18 s on 16 vCPUs (AMD EPYC).", "Our DFT code, r²SCAN single point with band energies (8 atoms, 6×6×6 k-mesh, bands at 4 k-points): 6 s on 4 vCPUs (AMD EPYC).", "Our DFT code, r²SCAN DFPT Γ-point phonons, permittivity and Born charges with their ground state (8 atoms, 5×5×5 k-mesh, further k-points of its own for the field's response): 35 s on 4 vCPUs (AMD EPYC).", "pydefect, finite-size charge corrections, 27 runs: 2 to 4 s each on 4 vCPUs, summing to 67 s.", "Its runs, timed or not, include those on the perfect crystal, and the semilocal search for the defect's structures."]}}